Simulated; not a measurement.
{"formula": "IrCuZn4", "space_group": "Cmcm", "property": "electric field gradients and quadrupole couplings", "method": {"name": "r²SCAN", "program": "dft", "known_error": "These runs use's own PAW data, which differ from the ground state's."}, "notes": ["The gradients are for atoms at rest. Vzz is the tensor's principal value of largest size. A coupling is the size of eQVzz/h, for the isotope's tabulated quadrupole moment Q (Stone, IAEA, INDC(NDS)-0833, 2021). A site's number counts its element's sites in the structure's order.", "Spin–orbit coupling is left out, which can move the gradients at and beside Ir. In our tests it moved some heavy elements' by next to nothing, and Bi's in Bi₂Se₃ by over half."], "caution": "Some of these results are doubtful; see the notes after them.", "values": {"sites": {"Ir": {"Vzz_1e21_V_per_m2": -3.34, "asymmetry": 0.65, "Vzz_axis": "along c", "isotope": "191Ir", "quadrupole_coupling_size_MHz": 65.9, "highest_NQR_line_MHz": 35.2}, "Cu": {"Vzz_1e21_V_per_m2": 5.75, "asymmetry": 0.02, "isotope": "63Cu", "quadrupole_coupling_size_MHz": 30.6, "highest_NQR_line_MHz": 15.3}, "Zn1": {"Vzz_1e21_V_per_m2": -9.47, "asymmetry": 0.09, "isotope": "67Zn", "quadrupole_coupling_size_MHz": 27.9, "highest_NQR_line_MHz": 8.37}, "Zn2": {"Vzz_1e21_V_per_m2": 5.57, "asymmetry": 0.37, "isotope": "67Zn", "quadrupole_coupling_size_MHz": 16.4, "highest_NQR_line_MHz": 4.81}, "Zn3": {"Vzz_1e21_V_per_m2": 4.89, "asymmetry": 0.9, "isotope": "67Zn", "quadrupole_coupling_size_MHz": 14.4, "highest_NQR_line_MHz": 3.88}}}, "structure": {"cell": {"a": 4.125, "b": 9.4, "c": 8.202}, "sites": [["Ir", "4c", 0, 0.1684, 0.25], ["Cu", "4c", 0, 0.8483, 0.25], ["Zn", "4a", 0, 0, 0], ["Zn", "4c", 0, 0.4853, 0.25], ["Zn", "8f", 0, 0.3255, 0.5224]], "relaxed_in": "r²SCAN", "starting_structure": "a calculated one from the Alexandria database"}, "ground_state": {"method": "r²SCAN", "program": "dft", "energy_above_hull_meV_per_atom": 45, "magnetic_order": "none"}, "notes_on_the_results": {"notes": ["At Ir, a coarser mesh of k-points changes the gradient by 10%.", "By Löwdin's projections in the DFT code, Ir's d orbitals hold 8.59 electrons, and dxy + dx²−y² − (dxz + dyz)/2 − dz² is +0.03, with z along the axis of Vzz. These counts move charge from anions to cations, so they compare only between sites with like neighbours, and to about 0.03 electron. A positive imbalance makes Vzz more positive, but uneven p orbitals, which aren't counted, often outweigh it.", "The gradient at Ir is less sure than the known error says.", "At Cu, Zn1, Zn2 and Zn3, a coarser mesh of k-points may change the gradient by up to a quarter, or by 0.04 × 10²¹ V/m² where it is small.", "Where the asymmetry is near 1, Vzz's sign and axis say little.", "The remaining notes are on the crystal's structure and ground state.", "The crystal's relaxation moved far from the starting structure."]}, "run_times": {"this_property": ["r²SCAN single point with electric field gradients (12 atoms, 1,176 k-points): 83 s on 4 vCPUs (Intel Xeon).", "r²SCAN single point with electric field gradients on a coarser k-mesh as a check (12 atoms, 576 k-points): 59 s on 4 vCPUs (Intel Xeon).", "r²SCAN single point (12 atoms, 576 k-points): 14 s on 16 vCPUs (AMD EPYC).", "Together these used 13 vCPU-minutes."]}}